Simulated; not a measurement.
{"formula": "FeRh7", "space_group": "Fm-3m", "property": "magnetocrystalline anisotropy and orbital moments", "method": {"name": "r²SCAN with spin–orbit coupling, in the projected form, by second variation, summed by tetrahedra", "program": "dft", "known_error": "On 20 ferromagnetic metals in our tests, given their measured structures and orders, it had the measured easy direction for 16 and the anisotropy constant within a factor of two for 10, but another order can reverse its sign. r²SCAN has no unique form for spins that can tilt. On 60 random magnets with small cells, in the DFT code but with smearing, older PAW data and coarser k-meshes, the spin–orbit part in its multicollinear form, which we trust less, differed from the projected form's by a median of 21%, and had the other sign for 6. In the projected form, second variation came within 10% of self-consistent runs for 56 of the 58 of those that had both."}, "notes": ["The anisotropy is for 0 K, and includes the dipolar energy. We haven't tested the orbital moments against measurements.", "An element's sites are numbered as they come in the structure.", "The remaining notes are on the crystal's structure and ground state.", "r²SCAN can give a metal moments that are too large, or that the real one lacks, and can choose the wrong order."], "structure": {"cell": {"a": 7.579}, "sites": [["Fe", "4a", 0, 0, 0], ["Rh", "4b", 0.5, 0.5, 0.5], ["Rh", "24d", 0, 0.25, 0.25]], "relaxed_in": "r²SCAN", "starting_structure": "a calculated one from the Alexandria database"}, "values": {"anisotropy_constant_MJ_per_m3": -0.62, "anisotropy_energy_meV_per_magnetic_atom": -0.42, "easy_plane_at_right_angles_to": "c", "direction_is_clear_of_the_k_point_error": true, "orbital_moments_μB": {"spins along c": {"Fe": 0.057, "Rh1": 0.01, "Rh2": 0.007}, "spins along a": {"Fe": 0.063, "Rh1": 0.003, "Rh2": 0.008}}}, "ground_state": {"method": "r²SCAN", "program": "dft", "energy_above_hull_meV_per_atom": 0, "magnetic_order": "antiferromagnetic"}, "notes_on_the_results": {"notes": ["In the calculated order, spins are opposed in 2/3 of the Fe–Fe pairs at 5.36 Å and in none at 7.58 Å. The real crystal's pattern can be another.", "Spin–orbit coupling is added to the collinear state by second variation. In r²SCAN the spin moments within atomic spheres are Fe ±3.47; Rh2 ±0.19 and 0.00 μB.", "The spins lie in the plane at right angles to c. Along c they cost 0.42 meV per magnetic atom more, so K = −0.62 MJ/m³, to within about 0.06 from the k-points and how they are summed. The order has less symmetry than the crystal, and this is for the domain whose spins are reversed by the shortest step along [011] and kept by that along [110].", "In meV per magnetic atom, the energy along a less that along c is made of −0.350 from spin–orbit coupling in second variation with smearing, −0.037 from removing the smearing and −0.035 from the dipolar fields between the atoms (without a sample's shape). Half the change in each element's spin–orbit energy is Fe −0.089, Rh −0.251. That splits what two elements cause together equally between them, and would add up to the first part if second order were exact.", "Orbital moments are means over a site's atoms, projected on orthogonalised (Löwdin) atomic orbitals, in second variation, and positive where parallel to the atom's spin.", "The dipolar part is summed over the spin density of the run without spin–orbit coupling. It leaves out each atom's field on itself, taking an atom to be all the points that lie nearest to it.", "In its projected form, r²SCAN sees the spin density only along the direction that is being tested, so a tilt of the spins away from that direction has no exchange field.", "The finest k-mesh has 1,960 points. The directions' energies are summed on it by tetrahedra, which have no smearing but converge more slowly with the k-mesh. The density, the spin and orbital moments and the elements' shares have a Gaussian smearing of 0.1 eV. The PAW data and the cutoff, of 561 eV, are the defaults of the DFT code."]}, "run_times": {"this_property": ["r²SCAN single point (16 atoms, 245 k-points, spin-polarised): 23 s on 8 vCPUs (Intel Xeon).", "NumPy and SciPy, dipolar sum over the spin density: 7 s on 8 vCPUs (Intel Xeon).", "r²SCAN single point with force-theorem magnetic anisotropy, continued from the converged state (16 atoms, 245 k-points, 1,960-point k-mesh for the non-self-consistent bands, spin-polarised): 5.7 min on 8 vCPUs (Intel Xeon).", "Together these used 50 vCPU-minutes."]}}